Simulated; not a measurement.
{"formula": "Ti3SBr4Cl3", "space_group": "P3", "property": "one free layer's structure and bands, and the energy to peel it off the crystal", "method": {"name": "r²SCAN+U+rVV10 (U = 1.4 eV on Ti), with HSE06 for the gap that is marked so", "program": "dft", "known_error": "Layers with moments or a Hubbard U are all but untested against measurement, and in our tests of r²SCAN+rVV10 on others its exfoliation energies lay within the wide scatter of measurements for three crystals and 35% under the one measurement for a fourth, the gaps of 11 monolayers were on average a fifth narrower than tunnelling spectra give on a substrate (which itself narrows them), and the ionisation energies of three dichalcogenides were within 0.15 eV of the usual values on a substrate, so that with the narrow gaps their affinities came out 0.4 to 0.6 eV too large, while wide-gap BN's ionisation energy was 1.5 eV too small. Those tests were all without HSE06."}, "notes": ["A layer's two faces differ, and the crystal's layers all point one way, so the free layer's energy includes that of the field across it, which the crystal lacks.", "The layer is polar, so its ionisation energies and affinities are for its lower face and then its upper one, by the heights in its structure.", "The layer's gap and levels depend on the Hubbard U, and on the program: in our tests on three such layers, two programs' gaps differed by 0.03 to 0.5 eV.", "The layer's values leave out spin–orbit coupling.", "The free layer keeps the order of spins that it has within the crystal, and no other was tried.", "The shortest contact between the crystal's layers is Br–Br.", "The layer was relaxed with about 14 Å of vacuum between its images, keeping its symmetry, and wasn't tested for distortions or unstable vibrations. Its cell is converged to about 0.3% by its stress, with any steps made between relaxations in fixed cells.", "The space group and the ground state are the bulk crystal's, as are the sizes of the errors in the later notes, though their warnings about the method hold for the layer too.", "The remaining notes are on the crystal's structure and ground state.", "In our tests on five chlorides and bromides, the gap in r²SCAN with a U was up to 1.5 eV too narrow.", "r²SCAN+U+rVV10 can choose the wrong magnetic order, or give one to a crystal that really has none.", "A U can give moments to a compound with one d electron that really has none, as it does the metal SrVO₃, and VO₂, whose ions really pair.", "With a U, an order of the d orbitals can distort a crystal far more than it really does."], "values": {"exfoliation_energy_meV_per_Å2": 13.2, "exfoliation_energy_meV_per_atom": 55, "layer_band_gap_eV": 1.56, "layer_band_gap_hse06_eV": 2.41, "layer_ionisation_energy_eV": [6.38, 6.12], "layer_electron_affinity_eV": [4.82, 4.57], "layer_step_in_vacuum_level_eV": 0.26, "layer_magnetic_order": "ferromagnetic", "layer_net_moment_μB_per_formula_unit": 3.0, "layer_thickness_between_outermost_nuclei_Å": 2.99, "layer_strain_when_freed_percent": {"least": 0.1, "greatest": 0.2}, "layer_spacing_in_the_crystal_Å": 6.04, "shortest_contact_between_layers_Å": 3.74}, "structure": {"free_layer": {"layer_group_in_its_standard_setting": "p3", "cell": {"a": 7.277, "b": 12.606, "gamma": 90.01}, "columns": ["element", "x", "y", "height_Å", "moment_within_its_sphere_μB"], "atoms": [["Ti", 0.0006, 0.1548, -0.07, 0.82], ["Ti", 0.2319, 0.9223, -0.07, 0.82], ["Ti", 0.2674, 0.4229, -0.07, 0.82], ["Ti", 0.5007, 0.6548, -0.07, 0.82], ["Ti", 0.7319, 0.4223, -0.07, 0.82], ["Ti", 0.7674, 0.9229, -0.07, 0.82], ["S", 0.0, 0.0, -1.494, -0.01], ["S", 0.5, 0.5, -1.494, -0.01], ["Br", 0.0033, 0.4987, -1.483, -0.02], ["Br", 0.5033, 0.9987, -1.483, -0.02], ["Br", 0.2464, 0.249, -1.482, -0.02], ["Br", 0.2503, 0.7523, -1.482, -0.02], ["Br", 0.7464, 0.749, -1.482, -0.02], ["Br", 0.7503, 0.2523, -1.482, -0.02], ["Br", 0.0, 0.3333, 1.494, 0.0], ["Br", 0.5, 0.8334, 1.494, 0.0], ["Cl", 0.2411, 0.0752, 1.357, -0.01], ["Cl", 0.2666, 0.5829, 1.357, -0.01], ["Cl", 0.4922, 0.3419, 1.357, -0.01], ["Cl", 0.7411, 0.5752, 1.357, -0.01], ["Cl", 0.7666, 0.0829, 1.357, -0.01], ["Cl", 0.9922, 0.8419, 1.357, -0.01]], "relaxed_in": "r²SCAN+U+rVV10 (U = 1.4 eV on Ti)"}, "bulk_crystal": {"cell": {"a": 7.266, "c": 6.036}, "sites": [["Ti", "3d", 0.1543, 0.3087, 0], ["S", "1a", 0, 0, 0.2374], ["Br", "1b", "1/3", "2/3", 0.7466], ["Br", "3d", 0.0005, 0.4968, 0.2341], ["Cl", "3d", 0.3171, 0.1662, 0.7631]], "relaxed_in": "r²SCAN+U+rVV10 (U = 1.4 eV on Ti)", "starting_structure": "a calculated one, made by putting other elements into a structure from the Materials Project or the Crystallography Open Database and relaxing it with the learned potential PET-OMat"}}, "ground_state": {"method": "r²SCAN+U+rVV10", "program": "dft", "energy_above_hull_meV_per_atom": 16, "magnetic_order": "ferromagnetic", "kind_of_order_is_decided_in_this_method": false}, "notes_on_the_results": {"notes": ["Whether the layer's gap is direct is left open, since its cell is nearly 2 copies of a smaller one.", "In HSE06, by the DFT code, at the same positions and without spin–orbit coupling or a dipole correction, the layer's gap is 2.41 eV. The crystal's gap in HSE06 is 2.38 eV.", "The cell given is the layer's magnetic one, with 2 times the area of its chemical cell.", "Its electrons with a Hubbard U keep the orbitals that they fill in the crystal.", "The remaining notes are on the crystal's structure and ground state.", "The crystal's relaxation began in space group P3m1 with 11 atoms in the primitive cell, and didn't keep that symmetry."]}, "run_times": {"this_property": ["r²SCAN+U+rVV10 single point, 9 runs (22 atoms, spin-polarised): from 22 s to 59 s (both of those: 40 k-points) on 16 vCPUs, summing to 5.2 min.", "r²SCAN+U+rVV10 relaxation in a fixed cell, 5 runs (22 atoms, 8 k-points, spin-polarised, cell with vacuum): from 50 s (6 steps) to 62 s (5 steps) on 16 vCPUs (AMD EPYC), summing to 4.7 min.", "r²SCAN+U+rVV10 single point with band energies, 3 runs (22 atoms, 8 k-points, spin-polarised, cell with vacuum): from 73 s (bands at 17 k-points) to 2.4 min (bands at 43 k-points) on 16 vCPUs, summing to 5.0 min.", "HSE06 single point with band energies (22 atoms, 4 k-points, bands at 5 k-points, spin-polarised, cell with vacuum): 2.0 min on 32 vCPUs (AMD EPYC).", "HSE06 single point with band energies (11 atoms, 36 k-points, bands at 4 k-points, spin-polarised): 90 s on 16 vCPUs (AMD EPYC).", "Together these used 5.5 vCPU-hours."]}}